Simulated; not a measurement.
{"material": "amorphous SiO₂/largely crystalline HfO₂ with an oxide layer of 75% Sm and 25% P", "family": "dipole layers between amorphous silica and largely crystalline hafnia", "design": {"dopant": "Sm", "codopant": "P", "share": 25}, "added_cations_1e14_per_cm2": {"P": 1.81, "Sm": 5.44}, "method": "Learned potentials made this structure. NEP89 quenched the two films, and PET-MAD relaxed them, and then, with every mass set to 25 u, melted the middle of the stack at 5000 K, held it at 3200 K for 4.5 ps, cooled it to 1400 K in 9 ps and then to 100 K, and relaxed it. r²SCAN in our DFT code at 500 eV (PAW, Γ point, dipole correction) then relaxed it for up to 12 steps, towards 0.12 eV/Å. Atoms tagged 0 stayed where the potentials put them, and those tagged 2 moved as one body. The undoped stacks' and crystalline oxides' values were calculated beforehand in our DFT code, with the same PAW files. A threshold shift is the vacuum step of a blank, which is the same stack with a layer of HfO₂, less this stack's. The learned potential is poor for open 4f shells, so it melted Y in place of Sm, and only the DFT relaxation tells the two apart. There Sm is trivalent, with its 4f electrons held in the core, so their levels are left out of the gap. In trials with P alone, no chain of bonds joined the silica to the hafnia in 3 of 16 cells. The shift of such a cell is that of two separate faces with the oxide between them, and not of a bonded gate stack.", "check_against_measurements": "This method missed its check: for six elements, differences between mean shifts were 0.32 V off, where 0.25 was allowed and predicting no change gives 0.44. That supports a large change's direction, and not its size. The other quantities are unchecked. No measured shift was compared for P. No measured shift was compared for Sm.", "limits": "There is no silicon channel, gate metal or fixed charge, and the layer was put at the interface by hand. The potentials have no explicit long-range electrostatics. PET-MAD's energies favour large dipoles more than r²SCAN's do, so it probably exaggerates differences between layers. The slab's free faces can set its gap. The melt's height is fixed by an assumed volume for each oxide, which the added thickness mostly repeats.", "note": "This is one small glass. Its step scatters from glass to glass by 0.6 to 1.2 V, depending on the layer, so only the mean of many is a prediction. A state's shares are as our DFT code divides it among the atoms, and another division would give other shares.", "caution": "Some of these results are doubtful; see the notes after them.", "zero_of_the_shifts": "The blank only adds HfO₂ to HfO₂, which should shift nothing, yet its vacuum step lies 0.26 ± 0.05 V from that of the stack with no layer, for an unknown cause. So the zero of these shifts is unsure by about that much, and those from the blank were mostly more negative than the measured ones.", "threshold_shift_of_all_cells_V": {"mean": -0.531, "standard_error": 0.08, "cells": 126, "mean_from_the_stack_with_no_layer": -0.278}, "r2SCAN": {"vacuum_step_hafnia_less_silica_eV": 0.033, "slab_gap_eV": 4.143, "highest_filled_state_shares": {"O": 0.96, "Si": 0.0, "Hf": 0.04, "Sm": 0.0, "P": 0.0}, "lowest_empty_state_shares": {"O": 0.43, "Si": 0.0, "Hf": 0.56, "Sm": 0.01, "P": 0.0}, "threshold_shift_V": -1.398, "largest_force_left_eV_per_angstrom": 0.194, "dopants": {"P": {"effective_coordination_number": 3.95, "oxygen_bond_angstrom": 1.536, "share_of_its_oxygens_on_Si": 0.12, "share_of_its_oxygens_on_Hf": 0.38}, "Sm": {"effective_coordination_number": 5.81, "oxygen_bond_angstrom": 2.371, "share_of_its_oxygens_on_Si": 0.27, "share_of_its_oxygens_on_Hf": 0.65}}, "Si_O_Si_bridges": 43, "oxygens_on_one_Si": 9, "O_O_bonds": 0}, "structure_from_the_learned_potentials": {"cell_angstrom": [10.5, 10.5, 30.0], "elements": "O O O O O Si Si O Si Si Si Si O O O O O O Si O O O Si O Si Si O Si Si O O O O O O Si O O O O Si O O O O Si Si Si O O O Si Si Si O O O O O O O Si O O O Si O O Si Si O O Hf O O O Hf Hf O O O O Hf O O Hf O O Hf O Hf O O O Hf O O O O O Hf Hf O O O O O O O Hf O O O O O O O Hf Hf Hf Hf O O O O O Hf O O Hf Hf O O Hf Hf O O Hf Hf O Hf Hf O O O O O O O O Sm Sm Sm O P Sm O P O Sm O O Sm O O O", "tags": "0001110111010010110000111011001110100011000101001010110000100111100011111221121121211121112222111222211222222112111211222111222222121121121112211111111111111111111111", "positions_angstrom": [[0.65, 7.372, 8.855], [7.923, 1.244, 9.084], [8.606, 9.774, 6.071], [10.054, 8.543, 16.363], [2.839, 10.378, 11.11], [7.593, 6.993, 10.239], [7.054, 9.508, 6.513], [6.42, 8.0, 10.805], [7.899, 2.856, 9.439], [6.408, 9.526, 11.331], [3.577, 5.791, 7.446], [3.452, 8.945, 15.113], [9.646, 9.429, 8.378], [1.666, 3.479, 5.519], [9.008, 7.729, 10.361], [0.365, 2.667, 7.617], [10.092, 5.194, 12.024], [3.273, 6.807, 11.383], [6.63, 6.561, 7.249], [2.725, 1.775, 7.14], [2.504, 6.864, 6.846], [7.392, 6.573, 8.693], [5.276, 3.32, 11.273], [0.45, 1.122, 11.578], [6.977, 3.143, 13.825], [6.426, 0.661, 8.821], [5.527, 0.084, 10.106], [8.677, 4.539, 11.715], [10.016, 9.482, 6.81], [9.395, 3.806, 5.746], [8.902, 3.362, 10.596], [7.635, 5.648, 11.147], [2.587, 8.097, 16.282], [0.58, 0.2, 6.627], [6.424, 2.984, 10.161], [1.262, 1.297, 7.63], [8.175, 3.65, 8.059], [7.003, 2.709, 5.82], [5.163, 9.965, 12.314], [4.534, 4.604, 10.693], [0.353, 3.848, 6.47], [1.536, 0.612, 9.059], [5.041, 6.431, 7.537], [4.288, 2.021, 11.349], [3.737, 4.37, 6.7], [3.044, 6.865, 13.036], [5.783, 1.675, 6.129], [3.136, 2.977, 6.135], [8.21, 3.936, 13.122], [4.432, 2.27, 5.402], [3.075, 10.469, 15.447], [7.929, 3.869, 6.472], [3.152, 5.42, 10.504], [1.294, 0.195, 10.623], [6.676, 9.743, 8.086], [6.801, 7.912, 6.344], [5.627, 1.62, 7.763], [6.175, 0.134, 5.687], [3.94, 5.818, 13.834], [0.434, 5.36, 7.087], [0.163, 8.031, 6.394], [10.196, 8.457, 9.563], [0.558, 9.241, 10.654], [5.403, 5.18, 19.743], [3.032, 8.377, 13.639], [0.928, 6.899, 7.3], [2.892, 5.455, 8.877], [7.207, 5.324, 6.362], [4.295, 0.43, 11.309], [1.07, 4.942, 12.561], [1.984, 4.578, 11.275], [1.484, 6.332, 13.285], [8.006, 9.192, 20.826], [1.604, 0.19, 22.585], [10.348, 8.296, 24.595], [2.962, 4.304, 20.666], [8.6, 2.397, 19.849], [3.351, 1.607, 23.069], [1.401, 10.255, 17.923], [10.34, 1.972, 20.917], [6.852, 0.237, 24.54], [8.609, 10.472, 16.034], [10.349, 6.855, 23.072], [4.993, 2.672, 18.946], [8.275, 0.354, 19.667], [1.703, 5.987, 20.383], [5.099, 7.97, 22.782], [3.944, 0.127, 18.389], [0.567, 3.752, 17.635], [7.29, 1.547, 13.832], [5.1, 9.443, 24.17], [8.611, 5.442, 22.586], [3.35, 0.238, 24.542], [8.597, 7.968, 22.784], [2.94, 1.29, 17.01], [7.158, 2.039, 17.977], [9.958, 5.693, 17.852], [6.846, 8.296, 24.598], [5.1, 2.721, 22.778], [6.852, 5.486, 24.541], [5.1, 4.193, 24.169], [2.782, 8.834, 18.158], [6.697, 2.046, 20.845], [10.353, 5.487, 24.545], [3.35, 5.488, 24.543], [3.351, 8.298, 24.596], [8.611, 0.19, 22.586], [1.602, 5.44, 22.586], [10.352, 0.236, 24.543], [1.721, 2.683, 20.405], [9.12, 8.45, 19.389], [8.601, 2.719, 22.783], [3.448, 7.02, 20.9], [7.201, 7.142, 20.966], [4.398, 2.364, 16.254], [1.6, 7.968, 22.785], [10.36, 6.618, 20.911], [5.914, 0.653, 19.072], [3.349, 6.858, 23.071], [6.848, 6.857, 23.072], [1.601, 9.443, 24.171], [1.688, 7.269, 18.735], [3.445, 1.832, 20.989], [2.029, 2.471, 18.44], [5.105, 0.194, 22.585], [10.352, 3.046, 24.593], [8.601, 9.442, 24.171], [6.849, 3.047, 24.594], [1.603, 2.718, 22.782], [1.603, 4.192, 24.17], [8.848, 6.294, 19.433], [3.353, 3.046, 24.595], [6.128, 9.377, 20.234], [5.348, 7.144, 20.09], [6.85, 1.609, 23.07], [4.616, 7.908, 18.393], [6.354, 9.985, 17.479], [8.604, 4.192, 24.17], [4.838, 3.451, 20.7], [8.138, 4.34, 19.48], [6.085, 7.786, 16.882], [10.352, 1.605, 23.069], [5.102, 5.443, 22.584], [7.136, 6.75, 18.385], [5.738, 3.515, 12.8], [9.32, 9.191, 14.0], [1.401, 2.442, 15.902], [9.825, 2.198, 18.198], [7.716, 8.107, 15.644], [0.711, 4.346, 19.617], [9.241, 0.58, 12.846], [6.595, 1.204, 16.006], [6.44, 4.295, 17.939], [2.112, 4.932, 16.742], [8.907, 9.049, 15.451], [0.856, 6.682, 16.529], [6.603, 3.523, 15.346], [0.423, 3.051, 14.857], [4.983, 8.623, 15.423], [4.046, 4.56, 15.564], [10.187, 4.134, 15.665], [1.26, 3.751, 13.703], [9.736, 10.309, 18.021], [5.402, 5.826, 16.612], [7.794, 10.189, 11.512], [10.057, 1.992, 14.281]]}, "structure_after_r2SCAN": {"cell_angstrom": [10.5, 10.5, 30.0], "elements": "O O O O O Si Si O Si Si Si Si O O O O O O Si O O O Si O Si Si O Si Si O O O O O O Si O O O O Si O O O O Si Si Si O O O Si Si Si O O O O O O O Si O O O Si O O Si Si O O Hf O O O Hf Hf O O O O Hf O O Hf O O Hf O Hf O O O Hf O O O O O Hf Hf O O O O O O O Hf O O O O O O O Hf Hf Hf Hf O O O O O Hf O O Hf Hf O O Hf Hf O O Hf Hf O Hf Hf O O O O O O O O Sm Sm Sm O P Sm O P O Sm O O Sm O O O", "tags": "0001110111010010110000111011001110100011000101001010110000100111100011111221121121211121112222111222211222222112111211222111222222121121121112211111111111111111111111", "positions_angstrom": [[0.65, 7.372, 8.855], [7.923, 1.244, 9.084], [8.606, 9.774, 6.071], [10.405, 8.512, 15.976], [2.933, 10.388, 11.062], [7.62, 6.998, 10.237], [7.054, 9.508, 6.513], [6.423, 7.979, 10.804], [7.961, 2.852, 9.444], [6.458, 9.513, 11.317], [3.577, 5.791, 7.446], [3.98, 8.988, 14.856], [9.646, 9.429, 8.378], [1.666, 3.479, 5.519], [9.019, 7.757, 10.344], [0.365, 2.667, 7.617], [10.248, 5.313, 11.919], [3.336, 6.816, 11.244], [6.63, 6.561, 7.249], [2.725, 1.775, 7.14], [2.504, 6.864, 6.846], [7.392, 6.573, 8.693], [5.378, 3.352, 11.29], [0.618, 1.191, 11.596], [7.216, 3.134, 13.698], [6.426, 0.661, 8.821], [5.546, 0.094, 10.106], [8.853, 4.588, 11.628], [10.016, 9.482, 6.81], [9.395, 3.806, 5.746], [9.039, 3.41, 10.501], [7.731, 5.644, 11.114], [3.256, 8.108, 16.067], [0.58, 0.2, 6.627], [6.511, 2.975, 10.188], [1.262, 1.297, 7.63], [8.175, 3.65, 8.059], [7.003, 2.709, 5.82], [5.255, 10.003, 12.326], [4.629, 4.591, 10.619], [0.353, 3.848, 6.47], [1.536, 0.612, 9.059], [5.041, 6.431, 7.537], [4.392, 2.05, 11.433], [3.737, 4.37, 6.7], [3.282, 6.814, 12.896], [5.783, 1.675, 6.129], [3.136, 2.977, 6.135], [8.452, 3.928, 13.02], [4.432, 2.27, 5.402], [3.464, 10.485, 15.005], [7.929, 3.869, 6.472], [3.238, 5.392, 10.46], [1.375, 0.214, 10.628], [6.676, 9.743, 8.086], [6.801, 7.912, 6.344], [5.627, 1.62, 7.763], [6.175, 0.134, 5.687], [4.252, 5.76, 13.542], [0.434, 5.36, 7.087], [0.163, 8.031, 6.394], [10.219, 8.479, 9.573], [0.58, 9.286, 10.652], [6.135, 5.223, 19.437], [3.428, 8.304, 13.478], [0.928, 6.899, 7.3], [2.892, 5.455, 8.877], [7.207, 5.324, 6.362], [4.366, 0.464, 11.341], [1.191, 4.942, 12.503], [2.103, 4.542, 11.235], [1.736, 6.263, 13.307], [8.694, 9.248, 20.525], [2.352, 0.259, 22.28], [11.096, 8.364, 24.29], [3.708, 4.344, 20.309], [9.372, 2.478, 19.815], [4.099, 1.676, 22.763], [1.914, 10.186, 17.54], [11.127, 1.955, 20.662], [7.6, 0.306, 24.234], [8.816, 10.202, 15.166], [11.097, 6.924, 22.766], [5.802, 2.694, 18.632], [8.851, 0.475, 19.412], [2.402, 6.012, 20.095], [5.847, 8.039, 22.476], [4.641, 0.156, 17.82], [1.09, 3.82, 17.465], [7.394, 1.54, 13.541], [5.848, 9.512, 23.864], [9.359, 5.511, 22.28], [4.098, 0.307, 24.236], [9.345, 8.037, 22.478], [3.247, 1.217, 16.663], [7.649, 1.675, 17.31], [10.601, 5.749, 17.66], [7.594, 8.365, 24.292], [5.848, 2.79, 22.472], [7.6, 5.555, 24.235], [5.848, 4.262, 23.863], [3.368, 8.843, 17.943], [7.426, 2.163, 20.589], [11.101, 5.556, 24.24], [4.098, 5.557, 24.238], [4.099, 8.367, 24.29], [9.359, 0.259, 22.28], [2.35, 5.509, 22.28], [11.1, 0.305, 24.238], [2.484, 2.712, 20.126], [9.728, 8.533, 19.054], [9.349, 2.788, 22.478], [4.151, 7.06, 20.608], [7.929, 7.178, 20.657], [4.689, 2.237, 15.826], [2.348, 8.037, 22.479], [11.069, 6.71, 20.614], [6.628, 0.646, 18.72], [4.097, 6.927, 22.765], [7.596, 6.926, 22.766], [2.349, 9.512, 23.865], [2.346, 7.24, 18.455], [4.214, 1.871, 20.667], [2.578, 2.454, 18.161], [5.853, 0.263, 22.279], [11.1, 3.115, 24.287], [9.349, 9.511, 23.865], [7.597, 3.116, 24.289], [2.351, 2.788, 22.476], [2.351, 4.261, 23.865], [9.483, 6.351, 19.228], [4.101, 3.115, 24.289], [6.81, 9.387, 19.952], [6.03, 7.181, 19.798], [7.598, 1.678, 22.764], [5.216, 7.917, 18.136], [7.21, 9.682, 17.28], [9.352, 4.261, 23.864], [5.606, 3.515, 20.379], [8.854, 4.356, 19.27], [6.686, 7.712, 16.637], [11.1, 1.674, 22.763], [5.85, 5.512, 22.278], [7.812, 6.769, 18.054], [5.913, 3.616, 12.779], [9.819, 8.716, 13.493], [1.65, 2.384, 15.682], [10.285, 2.29, 17.998], [8.176, 7.717, 15.172], [1.363, 4.352, 19.437], [9.413, 0.416, 12.852], [6.538, 0.724, 15.562], [7.207, 4.208, 17.515], [2.591, 4.857, 16.475], [9.295, 8.726, 14.915], [1.397, 6.705, 16.141], [6.922, 3.546, 15.204], [0.578, 3.024, 14.76], [5.57, 8.907, 15.166], [4.583, 4.469, 15.296], [10.513, 4.191, 15.579], [1.293, 3.652, 13.501], [9.906, 10.443, 17.452], [5.931, 5.829, 16.372], [7.859, 10.144, 11.432], [10.088, 2.0, 14.344]]}, "notes_on_the_results": {"known_limit": "Where our DFT code holds a lanthanide's 4f shell in the core, it uses pslibrary's PAW files with an added f projector. That projector was set by agreement with VASP, so a repeat in VASP isn't wholly independent. "}, "run_times": ["melt and quench of 2 cells with the learned potential PET-MAD, 64 runs (166 atoms): 2,978 to 6,451 s each on 4 vCPUs (AMD EPYC, Intel Xeon).", "r²SCAN relaxation in our DFT code, 128 runs (166 atoms): 169 to 1,270 s each on 16 vCPUs (AMD EPYC, Intel Xeon).", "HSE06 single point in our DFT code, 3 runs (166 atoms): 434 to 578 s each on 16 vCPUs (AMD EPYC)."]}